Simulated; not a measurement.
{"formula": "SrBi2Nb2O9", "space_group": "Cmc2_1", "property": "point defect", "of": {"defect": "interstitial H"}, "method": {"name": "r²SCAN supercell at one k-point, searched from several starting structures in PBEsol, corrected for its size, and set against HSE06's band edges", "program": "VASP 6.6.1, with our DFT code for the band edges and the permittivity, and pydefect 0.10.1 for the correction"}, "notes": ["Charges from +1 to −1 were calculated, in a supercell of 112 atoms whose images lie 11.2 Å apart. There, at one mean-value k-point, away from Γ, VASP relaxed eleven defect structures with PBEsol, and then, with r²SCAN, the best at each charge that the defect held. A relaxation stops, often at its first step in the second functional, once it is predicted to gain under 4 meV more in the first or 8 meV in the second, and that gain is counted. One that runs out of steps may have up to 50 meV left. The size correction (after Kumagai and Oba) uses a static permittivity of 49 to 185 by axis.", "Only its likeliest places were calculated, so a lower one may have been missed. Only the nearest neighbours are listed, so longer bonds may be left out. In such a compound of Bi and Nb, HSE06's gap may be too wide as well as too narrow, and the levels' depths err with it. The edges' error also passes into the formation energies of charged states, and of those with a shallow or localised carrier."], "caution": "Some of these results are doubtful; see the notes after them.", "values": {"host_band_gap_eV": 3.64, "stable_charges": [1, 0], "transition_levels": [{"charges": "+1/0", "above_valence_band_eV": 3.39, "below_conduction_band_eV": 0.25}], "formation_energy_with_fermi_level_at_valence_band_top_eV": {"+1": -2.07, "0": 1.32}, "formation_energy_with_fermi_level_in_mid_gap_eV": -0.25, "growth_for_these_energies": {"favours_the_defect": "most", "chemical_potentials_from_elements_at_0_K_eV": {"H": -0.71}, "in_equilibrium_with": ["H₂ gas at 1000 K and 1 bar"]}, "unpaired_electrons": {"+1": 0, "0": 1}}, "structure": {"cell": {"a": 24.981, "b": 5.573, "c": 5.591}, "sites": [["Sr", "4a", 0, 0.25, 0], ["Bi", "8b", 0.1998, 0.2188, 0.078], ["Nb", "8b", 0.0835, 0.2504, 0.4966], ["O", "4a", 0, 0.297, 0.4636], ["O", "8b", 0.0675, 0.0188, 0.7378], ["O", "8b", 0.0847, 0.4754, 0.1987], ["O", "8b", 0.1567, 0.1833, 0.4613], ["O", "8b", 0.2501, 0.479, 0.2829]], "relaxed_in": "r²SCAN", "starting_structure": "a calculated one from the Materials Project"}, "ground_state": {"method": "r²SCAN", "program": "our DFT code", "energy_above_hull_meV_per_atom": 0, "magnetic_order": "none"}, "notes_on_the_results": {"notes": ["Aligned by the mean electrostatic potential, HSE06's valence-band top lies 0.58 eV below r²SCAN's, and its conduction-band bottom 0.26 eV above r²SCAN's, whose gap is 2.80 eV with the supercell's settings. These values leave out spin–orbit coupling, which widens the ground state's gap by 0.02 eV. Unless it is said below, a deep level stays put while those edges move, so its depth changes by that edge's shift.", "At a charge of 0 the electron has a wide orbital made of the band's own states, so that electron's energy is counted from the conduction-band bottom, and moves with it from r²SCAN to HSE06.", "At a charge of +1, it has 1 O at 0.96 Å. At a charge of 0, with one unpaired electron and 88% of the atoms' spin on eight Nb, it has 1 O at 0.96 Å.", "The following capture's numbers are only for information, and aren't settled, since a carrier has a wide orbital, which so small a cell confines. At a charge of 0 the defect can capture a hole from the valence-band top, which frees 3.39 eV. The atoms then move, by 3.9 amu^½ Å in mass-weighted distance, and give 0.39 eV to phonons, so the emission peaks at 2.99 eV. Of that relaxation, 0.14 eV is the correction for the cell's size, mostly for the ions' polarisation beyond it. The motion and its forces are only those within the cell. By the forces that set off that motion, the phonons' mean energy is 62 meV, and so the Huang–Rhys factor is 6.4. That makes the band 0.37 eV wide at half its height in the cold, and 0.40 eV at 300 K. The two states' parabolas cross 5.7 eV up, which is the classical barrier to capture without light. Any error in HSE06's gap passes into these energies.", "In r²SCAN the lowest state at a charge of −1 came from the proton's own structure, and lies 0.08 eV below the best from the other starting structures. From +1 to that state the H stays bonded to O, and the highest filled orbital then has its largest share, 8%, on one Nb.", "With the Fermi level at the valence-band top, the formation energy is 5.00 eV at a charge of −1. By these runs that charge is never stable, and in a larger cell the defect may not keep it.", "H₂ is taken as no richer than at 1000 K and 1 bar, and all else is at 0 K. Steam and hydrogen's other gaseous compounds are counted only as solids at 0 K, so in a crystal that hydrogen reduces easily the true formation energy is higher. With the Fermi level less than 2.07 eV above the valence-band top its energy is below zero, so it would form until it had pushed the Fermi level back.", "The remaining notes are on the crystal's structure and ground state.", "Without spin–orbit coupling, a wide gap in r²SCAN of an oxide of Bi is typically within about 10% of the measured edge of absorption."], "on_the_method": {"known_error": "This sort of defect wasn't checked systematically, but donors' levels deeper than 0.1 eV were 0.4 eV from measured ones on average, and anion vacancies' 0.6 eV; formation energies were 0.5 eV off for Schottky and Frenkel pairs, nearly all in halides, and a like calculation of neutral oxygen vacancies was 0.8 eV off."}}, "run_times": {"this_property": ["Our DFT code, r²SCAN single point (28 atoms, 36 k-points): 16 s on 4 vCPUs (Intel Xeon 6975P-C).", "Our DFT code, HSE06 single point (28 atoms, 36 k-points): 2.2 min on 16 vCPUs (AMD EPYC).", "Our DFT code, HSE06 single point with band energies (28 atoms, 36 k-points, bands at 1 k-point): 3.3 min on 16 vCPUs (AMD EPYC).", "Our DFT code, r²SCAN single point with band energies (28 atoms, 72 k-points, bands at 4 k-points): 15 s on 16 vCPUs (AMD EPYC).", "Our DFT code, r²SCAN DFPT Γ-point phonons, permittivity and Born charges with their ground state (28 atoms, 48 k-points, further k-points of its own for the field's response): 3.0 min on 16 vCPUs (AMD EPYC).", "pydefect, finite-size charge corrections, 17 runs: 2 to 4 s each on 4 vCPUs (AMD EPYC), summing to 48 s.", "Its runs, timed or not, include those on the perfect crystal, and any on an element, but not those behind its hull of competing phases."]}}